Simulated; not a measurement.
{"formula": "LaCo2", "space_group": "R3m", "property": "magnetic ground state among collinear orders", "method": {"name": "r²SCAN", "program": "dft", "known_error": "On metals of V to Ni other than oxides and halides in our tests, it told rightly whether a magnet has a net moment or is an antiferromagnet in 82 of 96, made strong magnets' net moments 14% too large on average, and gave moments to 13 of 22 that have no magnetic order. Its competing phases and elements may have used any of our builds. Put on one zero, their energies agreed within 0.13 meV per atom in nine of ten, but about one magnetic run in fifty ended in another state."}, "notes": ["The moments are spins alone, and a site's is that within a sphere whose radius is about 0.4 of its atom's shortest bond.", "A label such as La2 counts that element's sites, in the structure's order.", "r²SCAN puts the magnetic metals Cr, Fe and Co too low in energy beside many of their compounds, so one that has been made can seem unstable, most of all where that element is among its competing phases.", "Plain r²SCAN's moments in the antiferromagnetic metals that we tested were about right where the measured ones are large, but 1 to 2 μB too high where those are about 2 μB or less. Plain r²SCAN also gives moments, small or large, to many metals that have no magnetic order."], "caution": "Some of these results are doubtful; see the notes after them.", "structure": {"cell": {"a": 4.973, "c": 14.08}, "sites": [["La", "3a", 0, 0, 0], ["La", "3a", 0, 0, 0.2406], ["Co", "3a", 0, 0, 0.6144], ["Co", "9b", 0.1675, 0.8325, 0.4526]], "relaxed_in": "r²SCAN", "starting_structure": "a calculated one from the Alexandria database"}, "values": {"magnetic_order": "antiferromagnetic", "kind_of_order_is_decided_in_this_method": true, "net_moment_μB_per_formula_unit": 0.0, "site_moments_μB": {"La2": [0.08, -0.08], "La1": [0.18, -0.18], "Co2": [1.65, -1.65], "Co1": [0.91, -0.91]}, "list_of_orders": [{"order": "parallel spins", "energy_meV_per_magnetic_atom": 0}, {"order": "the ground state's order (spins opposed in 1/4 of the Co–Co pairs at 2.59 Å and half at 4.49 Å)", "energy_meV_per_magnetic_atom": 33}, {"order": "spins opposed in 1/3 of the Co–Co pairs at 2.59 Å and 2/3 at 4.49 Å", "energy_meV_per_magnetic_atom": 71}, {"order": "spins opposed in 2/3 of the Co–Co pairs at 2.59 Å and 2/3 at 4.49 Å (1.1 μB on Co)", "energy_meV_per_magnetic_atom": 102}]}, "ground_state": {"method": "r²SCAN", "program": "dft", "energy_above_hull_meV_per_atom": 117}, "notes_on_the_results": {"notes": ["By their coarse meshes of k-points, the list's energies can be several meV off.", "The crystal's relaxation began in space group Fd-3m with 6 atoms in the primitive cell, and didn't keep that symmetry.", "Another structure of this formula, one from Alexandria in space group P6/mmm, lies 64 meV per atom below the crystal.", "Spins are parallel out to 2.50 Å, and opposed in all of the Co1–Co2 pairs at 2.70 Å and in none at 2.81 Å. The spins form (001) layers 2.4 Å apart, two up and two down. In the usual cubic axes of the undistorted crystal, they are (111) layers.", "This is the lowest state found from seven collinear starts. The list's distances and energies, per Co, are from rougher runs with fewer k-points, on the structure to which parallel spins first relaxed. With the two compared states relaxed and with the full k-points, this state lies 44 meV per Co below parallel spins. The list leaves out further states, from +139 up.", "This order ends lower than in the list, after a relaxation that strains the crystal by up to 10.3% and shifts atoms by up to 0.08 Å.", "Parallel spins gain 12.1 meV per Co by a distortion that changes the crystal's symmetry, to which an opposed order led, and the comparison allows for that."]}}